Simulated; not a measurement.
{"formula": "V2P3O10", "space_group": "P2_1/m", "property": "relaxed structure and formation energy", "method": {"name": "r²SCAN+U (U = 1 eV on V)", "program": "dft", "known_error": "On oxides and halides with a U in our tests, it missed measured formation enthalpies by 0.03 eV per atom and volumes by 1% on average. Its competing phases and elements may have used one too. Put on one zero, their energies agreed within 0.13 meV per atom in nine of ten, but about one magnetic run in fifty ended in another state."}, "notes": ["A learned potential took the relaxation's first steps, and DFT finished it. No distortion of lower symmetry was looked for, except any that an order of spins or orbitals brings, so the crystal may be unstable against one.", "The hull is built from a list of measured and predicted phases of these elements, in the same method. Most of those were relaxed by a learned potential and then loosely by DFT, which in a few left the potential's cell as it was.", "The energies of the metals with a U, and of O₂, F₂ and Cl₂, each have a shift that is fitted to measured formation enthalpies.", "A label such as P1 counts that element's sites, in the structure's order.", "The formation energy is relative to V's fitted energy, black P (measured enthalpies usually start from red P or else from white P, which lies higher) and O₂'s fitted energy.", "In our tests on oxides, the gap in r²SCAN with a U missed measured ones by 0.5 eV on average, and was about as often too wide as too narrow.", "r²SCAN+U can choose the wrong magnetic order, or give one to a crystal that really has none."], "caution": "Some of these results are doubtful; see the notes after them.", "values": {"formation_energy_eV_per_atom": -2.487, "energy_above_hull_meV_per_atom": 17, "band_gap_eV": 0.9, "gap_is_direct": false, "least_direct_gap_eV": 0.92, "density_g_per_cm3": 3.37, "volume_Å3_per_atom": 11.65, "magnetic_order": "antiferromagnetic", "kind_of_order_is_decided_in_this_method": true, "net_moment_μB_per_formula_unit": 0.0, "dimensions_of_bonding": 3, "is_polar": false, "nearest_neighbours_Å": {"P–O": 1.49, "V–O": 1.98}, "neighbours": {"V": "6 O at 1.98 to 2.19 Å [VO₆ octahedron, uneven bonds, angles 81 to 103°]", "P1, P2 and P3": "4 O at 1.49 to 1.61 Å", "O1, O4 and O6": "1 P at 1.53 to 1.56 Å and 2 V at 2.04 to 2.19 Å", "O2 and O3": "2 P at 1.56 to 1.61 Å (132 to 139° apart)", "O5 and O7": "1 P at 1.49 to 1.50 Å and 1 V at 1.98 to 2.04 Å (P–O–V 124 to 158°)"}, "shortest_distances_of_other_pairs_Å": {"V–V": 2.87}, "lowest_mixture_of_other_formulas": [{"formula": "VPO4", "space_group": "Cmcm", "share_of_atoms": 0.64, "formation_energy_eV_per_atom": -2.574, "structure_is_from": "the Materials Project"}, {"formula": "VP3O9", "space_group": "Cc", "share_of_atoms": 0.347, "formation_energy_eV_per_atom": -2.471, "structure_is_from": "the Materials Project"}, {"formula": "P", "share_of_atoms": 0.013}], "energy_above_that_mixture_meV_per_atom": 17}, "structure": {"cell": {"a": 4.748, "b": 8.324, "c": 8.94, "beta": 98.43}, "sites": [["V", "4f", 0.0391, 0.0777, 0.3356], ["P", "2e", 0.3293, 0.25, 0.8136], ["P", "2e", 0.4628, 0.25, 0.1483], ["P", "2e", 0.606, 0.25, 0.5447], ["O", "2e", 0.299, 0.25, 0.4614], ["O", "2e", 0.5099, 0.25, 0.9748], ["O", "2e", 0.5917, 0.25, 0.7188], ["O", "2e", 0.7781, 0.25, 0.2277], ["O", "4f", 0.1664, 0.0981, 0.7841], ["O", "4f", 0.2334, 0.5976, 0.4876], ["O", "4f", 0.3142, 0.0972, 0.1811]], "relaxed_in": "r²SCAN+U (U = 1 eV on V)", "before_relaxation": {"source": "a calculated one from the Materials Project", "space_group": "P2_1/m", "cell": {"a": 4.802, "b": 8.465, "c": 9.045, "beta": 98.37}, "sites": [["V", "4f", 0.0389, 0.0774, 0.3327], ["P", "2e", 0.3286, 0.25, 0.8134], ["P", "2e", 0.4603, 0.25, 0.1457], ["P", "2e", 0.6078, 0.25, 0.5437], ["O", "2e", 0.3045, 0.25, 0.4575], ["O", "2e", 0.5125, 0.25, 0.9731], ["O", "2e", 0.5881, 0.25, 0.7169], ["O", "2e", 0.7732, 0.25, 0.227], ["O", "4f", 0.1672, 0.0992, 0.7858], ["O", "4f", 0.2301, 0.5986, 0.4865], ["O", "4f", 0.3115, 0.0981, 0.1764]]}}, "notes_on_the_results": {"notes": ["Through its 6 O, V shares edges with 2 V, and corners with 6 P. Through its 4 O, P1 shares corners with 2 V and 2 P (P–O–P 132 to 139°). Through its 4 O, P2 shares corners with 4 V and 1 P (P–O–P 139°). Through its 4 O, P3 shares corners with 6 V and 1 P (P–O–P 132°).", "No other structure of this formula was found to lie lower.", "Occupations of the d shells' natural orbitals, out of 1 for each spin, with U = 1 eV on V: V, majority 0.99 × 2, 0.55, 0.18, 0.16 and minority 0.15, 0.14, 0.05 × 3.", "The electrons with a U may settle in several states, and this is the lowest that a search found in this cell.", "The band gap is indirect, from the zone-boundary point k = (0.5, 0.5, 0) to the zone-boundary point k = (0, 0.5, 0). The least direct gap lies at the zone-boundary point k = (0.5, 0.5, −0.5). Here k is in the reciprocal axes of the conventional cell."]}, "run_times": {"relaxation_and_ground_state": ["The learned potential PET-OMat, first guess at the structure, which DFT may not use (30 atoms): 13 s on 4 vCPUs (AMD EPYC).", "r²SCAN+U single point, 24 runs: from 11 s (30 atoms, 54 k-points, light settings) to 79 s (60 atoms, 60 k-points, spin-polarised) on 16 vCPUs (AMD EPYC), summing to 12 min.", "r²SCAN+U single point, 2 runs (30 atoms, 16 k-points, spin-polarised, light settings): 21 to 25 s each on 4 vCPUs (AMD EPYC).", "r²SCAN+U search for the lowest filling of the orbitals, 2 runs (30 atoms, 12 k-points, spin-polarised, light settings): 25 s to 3.8 min each on 4 vCPUs (AMD EPYC).", "r²SCAN+U relaxation, 4 runs (spin-polarised): from 27 s (30 atoms, 54 k-points, 8 steps) to 2.8 min (30 atoms, 108 k-points, 8 steps) on 16 vCPUs (AMD EPYC), summing to 6.5 min.", "r²SCAN+U single point, 7 runs (spin-polarised, light settings): from 48 s to 2.9 min (both of those: 30 atoms, 54 k-points) on 16 vCPUs (AMD EPYC), summing to 8.2 min.", "r²SCAN+U single point with band energies, 2 runs (30 atoms, 120 k-points, spin-polarised): 61 s (bands at 51 k-points) and 2.2 min (bands at 138 k-points) on 16 vCPUs (AMD EPYC).", "Together these used 8.3 vCPU-hours."]}}